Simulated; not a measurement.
{"formula": "BaCaCoO4", "space_group": "P2_1/m", "property": "band gap", "method": {"name": "HSE06, without phonons or spin–orbit coupling", "program": "dft", "known_error": "In our tests on 44 magnetic insulators of 3d metals, HSE06 missed the measured gap, mostly an edge of absorption, by 0.7 eV on average, and was usually too wide."}, "notes": ["Whether the gap is direct is judged in the zone of the magnetic cell, which is twice as large as the crystal's primitive cell and folds its bands.", "Excitations within a partly filled d shell can absorb light far below this gap.", "The remaining notes are on the crystal's structure and ground state.", "r²SCAN+U can choose the wrong magnetic order, or give one to a crystal that really has none."], "values": {"band_gap_eV": 3.25, "gap_type": "indirect", "least_direct_gap_eV": 3.28, "sizes_of_the_largest_moments_within_atomic_spheres_μB": {"Co": 3.02, "O": 0.44}}, "structure": {"cell": {"a": 5.673, "b": 5.771, "c": 7.158, "beta": 108.22}, "sites": [["Ba", "2e", 0.2196, 0.25, 0.4317], ["Ca", "2e", 0.3014, 0.25, 0.9589], ["Co", "2e", 0.7483, 0.25, 0.8246], ["O", "2e", 0.9388, 0.25, 0.6661], ["O", "2e", 0.9458, 0.25, 0.0687], ["O", "4f", 0.4675, 0.5115, 0.219]], "relaxed_in": "r²SCAN+U (U = 2.3 eV on Co)", "starting_structure": "a calculated one from the Alexandria database"}, "ground_state": {"method": "r²SCAN+U", "program": "dft", "energy_above_hull_meV_per_atom": 99, "band_gap_eV": 1.91, "magnetic_order": "antiferromagnetic"}, "run_times": {"this_property": ["HSE06 single point with band energies (28 atoms, 18 k-points, bands at 8 k-points, spin-polarised): 77 s on 16 vCPUs (AMD EPYC)."]}}